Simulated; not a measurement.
{"formula": "Pd4Pt", "space_group": "R-3m", "property": "magnetocrystalline anisotropy and orbital moments", "method": {"name": "r²SCAN with spin–orbit coupling, in the projected form, by second variation, summed by tetrahedra", "program": "dft", "known_error": "On 20 ferromagnetic metals in our tests, given their measured structures and orders, it had the measured easy direction for 16 and the anisotropy constant within a factor of two for 10, but another order can reverse its sign. r²SCAN has no unique form for spins that can tilt. On 60 random magnets with small cells, in the DFT code but with smearing, older PAW data and coarser k-meshes, the spin–orbit part in its multicollinear form, which we trust less, differed from the projected form's by a median of 21%, and had the other sign for 6. In the projected form, second variation came within 10% of self-consistent runs for 56 of the 58 of those that had both."}, "notes": ["The anisotropy field is 2K/M, the magnetic hardness is √(K/μ₀M²), and the bound on the energy product is for a coercivity as large as that field.", "With so heavy an element, second variation can be a third off a self-consistent result.", "The anisotropy is for 0 K, and includes the dipolar energy. We haven't tested the orbital moments against measurements.", "An element's sites are numbered as they come in the structure."], "caution": "The crystal's structure or ground state is in some doubt; see the notes after the results.", "values": {"anisotropy_constant_MJ_per_m3": 3.11, "anisotropy_energy_meV_per_magnetic_atom": 0.29, "easy_axis": "c", "direction_is_clear_of_the_k_point_error": true, "anisotropy_field_T": 27, "magnetic_hardness_parameter": 6.88, "bound_on_the_energy_product_kJ_per_m3": 16, "spin_magnetisation_T": 0.29, "orbital_moments_μB": {"spins along c": {"Pd1": 0.051, "Pd2": 0.043, "Pt": 0.08}, "spins along a": {"Pd1": 0.054, "Pd2": 0.018, "Pt": 0.131}}}, "structure": {"cell": {"a": 2.764, "c": 34.023}, "sites": [["Pd", "6c", 0, 0, 0.1999], ["Pd", "6c", 0, 0, 0.4005], ["Pt", "3a", 0, 0, 0]], "relaxed_in": "r²SCAN", "starting_structure": "a calculated one from the Alexandria database"}, "ground_state": {"method": "r²SCAN", "program": "dft", "energy_above_hull_meV_per_atom": 7, "magnetic_order": "ferromagnetic"}, "notes_on_the_results": {"notes": ["Spin–orbit coupling is added to the collinear state by second variation. In r²SCAN the spin moments within atomic spheres are Pd1 0.40, Pd2 0.41, Pt 0.34 μB. The magnetic atoms are taken to be those of Pd1, Pd2 and Pt.", "The easy axis is c. Spins at right angles to it, along a, cost 0.291 meV per magnetic atom more, so K = 3.11 MJ/m³, to within about 0.38 from the k-points and how they are summed.", "In meV per magnetic atom, the energy along a less that along c is made of +0.219 from spin–orbit coupling in second variation with smearing, +0.072 from removing the smearing and +0.000 from the dipolar fields between the atoms (without a sample's shape). Half the change in each element's spin–orbit energy is Pd −0.092, Pt +0.203. That splits what two elements cause together equally between them, and would add up to the first part if second order were exact. Here the shares add up to +0.111, which is far from it, so they are at best a rough guide to which element causes the anisotropy.", "Orbital moments are means over a site's atoms, projected on orthogonalised (Löwdin) atomic orbitals, in second variation, and positive where parallel to the atom's spin.", "The dipolar part is summed over the spin density of the run without spin–orbit coupling. It leaves out each atom's field on itself, taking an atom to be all the points that lie nearest to it.", "In its projected form, r²SCAN sees the spin density only along the direction that is being tested, so a tilt of the spins away from that direction has no exchange field.", "The finest k-mesh has 18,225 points. The directions' energies are summed on it by tetrahedra, which have no smearing but converge more slowly with the k-mesh. The density, the spin and orbital moments and the elements' shares have a Gaussian smearing of 0.1 eV. The PAW data and the cutoff, of 627 eV, are the defaults of the DFT code.", "The remaining notes are on the crystal's structure and ground state.", "DFT often gives a metal weak moments that the real one lacks, so this one's may not be real."]}, "run_times": {"this_property": ["r²SCAN single point (5 atoms, 675 k-points, spin-polarised): 17 s on 4 vCPUs (Intel Xeon).", "NumPy and SciPy, dipolar sum over the spin density: 2 s on 4 vCPUs (Intel Xeon).", "r²SCAN single point with force-theorem magnetic anisotropy, continued from the converged state, 2 runs (5 atoms, 675 k-points, spin-polarised): 1.9 min (5,400-point k-mesh for the non-self-consistent bands) and 4.2 min (18,225-point k-mesh for the non-self-consistent bands) on 4 vCPUs (Intel Xeon).", "Together these used 26 vCPU-minutes."]}}